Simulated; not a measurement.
{"formula": "C13H11Cl2CuN3OS", "space_group": "P-1", "property": "band gap", "method": {"name": "HSE06, without phonons or spin–orbit coupling", "program": "dft", "known_error": "In our tests on nine magnetic oxides of copper, HSE06's gap was always wider than the measured one, by 1.4 eV on average."}, "notes": ["The least direct gap is taken within one spin.", "HSE06's band edges were sought on its k-mesh, at points where the ground state's bands lie at or near their edges, and where its own levels pointed to a narrower gap. So a place that symmetry doesn't fix is usually taken from those bands, and is only rough.", "Coordinates of k are in the reciprocal axes of the conventional cell.", "The remaining notes are on the crystal's structure and ground state.", "r²SCAN binds monovalent Cu in halides too weakly against divalent Cu and the metal, by 0.3 to 0.5 eV for each Cu atom in our tests against measurement. So it makes the real CuCl, CuBr and CuI unstable, and halides with less Cu too stable.", "r²SCAN+rVV10 can choose the wrong magnetic order, or give one to a crystal that really has none."], "caution": "The crystal's structure or ground state is in some doubt; see the notes after the results.", "structure": {"cell": {"a": 7.615, "b": 9.152, "c": 11.239, "alpha": 108.93, "beta": 91.65, "gamma": 105.39}, "sites": [["Cu", "2i", 0.3332, 0.2449, 0.1125], ["C", "2i", 0.0478, 0.4954, 0.7037], ["C", "2i", 0.0889, 0.5873, 0.8313], ["C", "2i", 0.2252, 0.0037, 0.4731], ["C", "2i", 0.2082, 0.0543, 0.6016], ["C", "2i", 0.1868, 0.4506, 0.637], ["C", "2i", 0.2812, 0.8577, 0.0814], ["C", "2i", 0.2699, 0.6378, 0.8861], ["C", "2i", 0.2921, 0.8719, 0.419], ["C", "2i", 0.3138, 0.8092, 0.2831], ["C", "2i", 0.2554, -0.0264, 0.6769], ["C", "2i", 0.3404, 0.7915, 0.496], ["C", "2i", 0.3215, 0.842, 0.6238], ["C", "2i", 0.3642, 0.5082, 0.6986], ["O", "2i", 0.349, 0.6809, 0.2357], ["N", "2i", 0.2893, 0.902, 0.2101], ["N", "2i", 0.3144, 0.7189, 0.0184], ["N", "2i", 0.4074, 0.6053, 0.8205], ["H", "2i", 0.0161, 0.3811, 0.1109], ["H", "2i", 0.0917, 0.5418, 0.3416], ["H", "2i", 0.1846, 0.0678, 0.4166], ["H", "2i", 0.1574, 0.157, 0.6437], ["H", "2i", 0.27, 1.0125, 0.2536], ["H", "2i", 0.1603, 0.3752, 0.5377], ["H", "2i", 0.2416, 0.0144, 0.777], ["H", "2i", 0.3514, 0.6578, 0.073], ["H", "2i", 0.3941, 0.6905, 0.4543], ["H", "2i", 0.3612, 0.7807, 0.6831], ["H", "2i", 0.5212, 0.5174, 0.3499], ["S", "2i", 0.2304, 0.9742, 1.0014], ["Cl", "2i", 0.2383, 0.2583, 0.2994], ["Cl", "2i", 0.2545, 0.3102, 0.9499]], "relaxed_in": "r²SCAN+rVV10", "starting_structure": "a measured one from the Crystallography Open Database"}, "values": {"band_gap_eV": 2.25, "gap_type": "indirect, but nearly direct", "valence_top_at": "zone-boundary point k = (0, 0.5, 0)", "conduction_bottom_at": "near k = (0.17, −0.45, 0.59)", "least_direct_gap_eV": 2.27, "least_direct_gap_at": "zone-boundary point k = (0, 0.5, 0)", "sizes_of_the_largest_moments_within_atomic_spheres_μB": {"Cu": 0.64}}, "ground_state": {"method": "r²SCAN+rVV10", "program": "dft", "energy_above_hull_meV_per_atom": 259, "band_gap_eV": 0.9, "magnetic_order": "ferromagnetic", "kind_of_order_is_decided_in_this_method": false}, "notes_on_the_results": {"notes": ["At their nearest, the two edges' k-points lie 0.27 Å⁻¹ apart.", "Both edges belong to the minority spin.", "The remaining notes are on the crystal's structure and ground state.", "The crystal's relaxation moved far from the starting structure.", "Its volume ends 6% smaller than in the measured structure from which it began. The calculation leaves out thermal and zero-point expansion.", "The magnetic order is undecided, since the lowest states are too close to rank with confidence.", "The gap depends on the order: in r²SCAN+rVV10 and on the same k-points, another state, with opposed spins and no net moment, has a gap that is 0.10 eV wider."]}, "run_times": {"this_property": ["HSE06 single point with band energies (64 atoms, 12 k-points, bands at 8 k-points, spin-polarised): 2.3 min on 32 vCPUs (Intel Xeon)."]}}